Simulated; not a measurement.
{"formula": "Ba2YF7", "space_group": "C2/c", "property": "effective masses", "method": {"name": "r²SCAN without spin–orbit coupling or phonons, as the bare bands' conductivity masses, averaged over each edge's carriers at 300 K", "program": "The DFT code and BoltzTraP2 26.3.1", "known_error": "We have no test on bands as narrow as its holes', whose masses depend strongly on the functional, and whose real carriers often hop as small polarons, while in our tests the electrons' masses of 12 semiconductors were 8% off HSE06's."}, "notes": ["A carrier's mass is the harmonic mean over directions.", "The distance to the next band is the least at one k-point, among the states within 0.1 eV of the edge.", "Values are capped at 50 mₑ. A heavier mass is only rough, and the interpolation's noise can make it far too light.", "Coordinates of k are in the reciprocal axes of the conventional cell.", "The remaining notes are on the crystal's structure and ground state.", "The gap of a halide in r²SCAN is typically 25 to 35% too narrow, by our tests."], "caution": "Some of these results are doubtful; see the notes after them.", "structure": {"cell": {"a": 13.619, "b": 6.728, "c": 8.099, "beta": 125.43}, "sites": [["Ba", "8f", 0.1785, 0.0061, 0.2579], ["Y", "4e", 0, 0.5134, 0.25], ["F", "4e", 0, 0.8635, 0.25], ["F", "8f", 0.0822, 0.3618, 0.0748], ["F", "8f", 0.126, 0.2586, 0.4549], ["F", "8f", 0.1868, 0.3832, 0.8621]], "relaxed_in": "r²SCAN", "starting_structure": "a calculated one from the Materials Project"}, "values": {"electron_mass_mₑ": 0.81, "electron_masses_by_direction_mₑ": {"at 13° from the normal to the bc plane": 0.59, "along b": 0.96, "at 13° from c": 1.1}, "electron_density_of_states_mass_mₑ": 0.79, "effective_density_of_conduction_states_at_300_K_per_cm3": 1.8e+19, "conduction_bottom_at": "Γ", "distance_to_the_next_conduction_band_eV": 0.38, "hole_mass_mₑ": 8.8, "hole_masses_by_direction_mₑ": {"normal to the ab plane": 3.7, "along b": 18, "along a": "over 50"}, "hole_density_of_states_mass_mₑ": 14, "effective_density_of_valence_states_at_300_K_per_cm3": 1.3e+21, "valence_top_at": "near k = (1, 0.31, 0)", "distance_to_the_next_valence_band_eV": 0.0}, "ground_state": {"method": "r²SCAN", "program": "dft", "energy_above_hull_meV_per_atom": 39, "magnetic_order": "none"}, "notes_on_the_results": {"notes": ["Holes, whose edge lies at a point near k = (1, 0.31, 0): 3.69 mₑ normal to the ab plane, 18.4 along b and 65 along a, with a harmonic mean of 8.80. Their density-of-states mass, with all bands and valleys, is 13.6 mₑ. At the edge's own wavevector, the next band lies 0.21 eV lower. Among the states within 0.1 eV of the edge, that vertical distance falls to zero.", "A check of the slopes at some points suggests that the interpolation makes the holes about 8% too heavy.", "The remaining notes are on the crystal's structure and ground state.", "Another structure of this formula, one from the Materials Project in space group P2_1/c, lies 21 meV per atom below the crystal."]}, "run_times": {"this_property": ["r²SCAN single point with band energies, 5 runs (20 atoms, 36 k-points): from 10 s (bands at 55 k-points) to 21 s (bands at 320 k-points) on 16 vCPUs (AMD EPYC), summing to 88 s.", "r²SCAN single point with band energies (20 atoms, 36 k-points, bands at 1 k-point): 10 s on 4 vCPUs (AMD EPYC).", "BoltzTraP2, band interpolation and Boltzmann transport (20 atoms, 9 bands, 577 irreducible k-points): 8 s on 4 vCPUs (AMD EPYC).", "Together these used 25 vCPU-minutes."]}}